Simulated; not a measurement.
{"formula": "NdBi2O4I", "space_group": "P4/mmm", "property": "self-trapping of a carrier as a small polaron", "of": {"carrier": "hole"}, "method": {"name": "r²SCAN supercell at one k-point, searched from several distortions in PBEsol, with the carrier's self-interaction avoided by taking its energy from an orbital of the distorted, neutral cell and its forces from a run with a twentieth of it, and corrected for the cell's size", "program": "VASP 6.6.1, with our DFT code for the permittivities, and pydefect 0.10.1 for the correction", "known_error": "In 34 cases in oxides and halides, of which only three were free holes, it agreed with measurement on whether a carrier traps itself."}, "notes": ["The values leave out spin–orbit coupling.", "The remaining notes are on the crystal's structure and ground state.", "Nd is calculated as trivalent, with its 4f electrons held in the core, so their moment and levels are left out. Its PAW file is pslibrary's, regenerated with an added f projector that was set by agreement with VASP.", "The gap in r²SCAN is typically 20 to 30% too narrow, by our tests.", "With spin–orbit coupling a gap in r²SCAN is usually too narrow, so it needn't be nearer the real one than the gap without.", "The ground state's values with spin–orbit coupling are our DFT code's without it, plus the changes that VASP finds in r²SCAN, since our DFT code can't add it with our PAW files that hold 4f electrons in the core."], "caution": "Some of these results are doubtful; see the notes after them.", "values": {"trapping_energy_eV": 0.0}, "structure": {"cell": {"a": 3.978, "c": 9.744}, "sites": [["Nd", "1a", 0, 0, 0], ["Bi", "2h", 0.5, 0.5, 0.2587], ["O", "4i", 0, 0.5, 0.1499], ["I", "1b", 0, 0, 0.5]], "relaxed_in": "r²SCAN", "starting_structure": "a measured one from the Crystallography Open Database"}, "ground_state": {"method": "r²SCAN", "program": "our DFT code", "energy_above_hull_meV_per_atom": 0, "magnetic_order_without_4f_moments": "none"}, "notes_on_the_results": {"notes": ["The supercell has 64 atoms, and its images lie 11.3 Å apart. In that cell, at one mean-value k-point, away from Γ, VASP relaxed six starting distortions with PBEsol, and then with r²SCAN the two lowest that stayed localised and the likeliest that didn't. In r²SCAN, at that k-point, the undistorted cell's highest filled orbital is 100% on I, counting only what lies within spheres about the atoms.", "No self-trapped hole was found. Held on a pair of I that were 3.98 Å apart, it costs 0.06 eV more than a free hole at the valence-band top, and is on the verge of spreading out. So the trapping energy is given as 0, though that cost is within this method's error. A large polaron, wider than the cell, isn't ruled out.", "A starting distortion around a single atom was calculated for I, O and Bi, and for no other element. The 4f shell of Nd is frozen, so the hole can't go into it here. If it does in the real crystal, it is trapped more deeply.", "The remaining notes are on the crystal's structure and ground state.", "The ground state's band edges weren't searched for again with spin–orbit coupling, so its gap with that may be too wide."]}, "run_times": {"this_property": ["Our DFT code, r²SCAN single point, 2 runs (8 atoms): 6 s (64 k-points) and 10 s (256 k-points) on 4 vCPUs (Intel Xeon).", "Our DFT code, r²SCAN DFPT Γ-point phonons, permittivity and Born charges with their ground state (8 atoms, 100 k-points, 400-point k-mesh for the field's response in a reduced basis, 864-point k-mesh for the sum of the electric susceptibility): 2.0 min on 16 vCPUs (AMD EPYC).", "pydefect, finite-size charge corrections, 7 runs: 2 to 5 s each on 4 vCPUs (AMD EPYC), summing to 24 s."]}}